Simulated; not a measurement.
{"formula": "NiGe3P4", "space_group": "I-42m", "property": "orbital make-up of the electronic states", "method": {"name": "r²SCAN, with Löwdin's projections of the states", "program": "our DFT code", "known_error": "In our tests on 61 crystals, our DFT code and VASP agreed within 0.05 eV on a centre and 1 point on a share nine times in ten, but another choice of orbitals often changes a share by 10 to 60% of itself, and typically moves a centre by 0.1 eV, or by 0.3 for an early metal's d and 0.7 for a metal's p."}, "notes": ["Our DFT code projects the states on free atoms' orbitals, made orthogonal by Löwdin's method, and our own script averages over energy, so counts and shares are approximate.", "A shell's centre is the mean energy of the middle 80% of its filled states, over all its element's atoms, and its marks are the means around their 10% and 90% points. Its count includes its share of the bonds, so a formally empty shell has one too.", "Energies are from the Fermi level, and states are counted down to −12 eV, or −17 for Ge 4s, Ge 4p and P 3p. A shell may have gaps between its marks, so its centre is a mean and needn't be a level. Weight in a distant band can pull a mark far out, and the centre too.", "Densities of states are of both spins, and are converged to about 5%, except beside narrow peaks and in dips. Those at the Fermi level are averaged over about 0.1 eV, so beside a steep edge they take in its tail.", "The rest of the states lies in shells that aren't named, such as most elements' outer s, or in no orbital, as between the atoms. Most metals' empty p shells aren't projected on, so their neighbours' counts and shares take in part of that weight."], "caution": "The crystal's structure or ground state is in some doubt; see the notes after the results.", "values": {"filled_shells": {"Ni 3d": {"electrons_per_atom": 8.9, "centre_eV": -2.49, "lower_mark_eV": -4.5, "upper_mark_eV": -1.0}, "Ge 4s": {"electrons_per_atom": 1.4, "centre_eV": -10.36, "lower_mark_eV": -14.2, "upper_mark_eV": -4.5}, "Ge 4p": {"electrons_per_atom": 2.4, "centre_eV": null, "lower_mark_eV": null, "upper_mark_eV": -2.3}, "P 3p": {"electrons_per_atom": 3.6, "centre_eV": -4.88, "lower_mark_eV": -8.9, "upper_mark_eV": -2.0}}, "states_at_the_fermi_level_per_eV_per_atom": 0.01, "mean_states_per_eV_per_atom_in_ranges_from_the_fermi_level": {"−1.5 to 0 eV": 0.35, "−0.3 to 0 eV": 0.035, "0 to 0.3 eV": 0.017, "0 to 1.5 eV": 0.39}, "shares_at_the_fermi_level_percent": {"P 3p": 32, "Ni 3d": 28, "Ge 4p": 11, "Ge 4s": 10, "the rest": 19}, "states_at_the_fermi_level_per_eV_per_atom_of_its_element": {"Ni 3d": 0.023, "Ge 4s": 0.003, "Ge 4p": 0.003, "P 3p": 0.006}}, "structure": {"cell": {"a": 5.316, "c": 10.658}, "sites": [["Ni", "2a", 0, 0, 0], ["Ge", "2b", 0, 0, 0.5], ["Ge", "4d", 0, 0.5, 0.25], ["P", "8i", 0.2336, 0.2336, 0.1154]], "relaxed_in": "r²SCAN", "starting_structure": "a calculated one from the Alexandria database"}, "ground_state": {"method": "r²SCAN", "program": "our DFT code", "energy_above_hull_meV_per_atom": 7, "magnetic_order": "none"}, "notes_on_the_results": {"notes": ["Part of Ge 4p lies far down, among the s bands, which pull its lower mark down to −12.6 eV, and can pull its centre too, which comes out at −5.93 eV, so neither is given as a value.", "Within 1.5 eV of the Fermi level the density of states, per eV and atom and averaged over about 0.1 eV, is highest (0.83) at +1.45 eV. Within 1.5 eV of the Fermi level it is lowest (0.007) at +0.05 eV.", "The remaining notes are on the crystal's structure and ground state.", "The ground state's bands, in r²SCAN, touch or overlap only slightly, and that functional can close a real gap."]}, "run_times": {"this_property": ["Our DFT code, r²SCAN single point with density of states (8 atoms, 8×8×8 k-mesh, 14×14×14 k-mesh for the density of states): 21 s on 16 vCPUs (AMD EPYC)."]}}